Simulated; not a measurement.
{"formula": "Ti4GaGeN2", "space_group": "P-6m2", "property": "orbital make-up of the electronic states", "method": {"name": "r²SCAN, with Löwdin's projections of the states", "program": "our DFT code", "known_error": "In our tests on 61 crystals, our DFT code and VASP agreed within 0.05 eV on a centre and 1 point on a share nine times in ten, but another choice of orbitals often changes a share by 10 to 60% of itself, and typically moves a centre by 0.1 eV, or by 0.3 for an early metal's d and 0.7 for a metal's p."}, "notes": ["Our DFT code projects the states on free atoms' orbitals, made orthogonal by Löwdin's method, and our own script averages over energy, so counts and shares are approximate.", "A shell's centre is the mean energy of the middle 80% of its filled states, over all its element's atoms, and its marks are the means around their 10% and 90% points. Its count includes its share of the bonds, so a formally empty shell has one too.", "What a shell has below the lowest energy that is counted, as in the 2s bands of N, O and F, is left out, so its count can be short.", "Energies are from the Fermi level, and states are counted down to −12 eV, or −17 for Ga 4s and Ge 4s. A shell may have gaps between its marks, so its centre is a mean and needn't be a level. Weight in a distant band can pull a mark far out, and the centre too.", "Densities of states are of both spins, and are converged to about 5%, except beside narrow peaks and in dips. Those at the Fermi level are averaged over about 0.1 eV, so beside a steep edge they take in its tail.", "The rest of the states lies in shells that aren't named, such as most elements' outer s, or in no orbital, as between the atoms. Most metals' empty p shells aren't projected on, so their neighbours' counts and shares take in part of that weight."], "values": {"filled_shells": {"Ti 3d": {"electrons_per_atom": 2.8, "centre_eV": -2.78, "lower_mark_eV": -6.3, "upper_mark_eV": -0.4}, "Ga 4s": {"electrons_per_atom": 1.2, "centre_eV": -6.36, "lower_mark_eV": -9.3, "upper_mark_eV": -3.1}, "Ga 4p": {"electrons_per_atom": 2.3, "centre_eV": -3.0, "lower_mark_eV": -7.4, "upper_mark_eV": -1.2}, "Ge 4s": {"electrons_per_atom": 1.4, "centre_eV": -9.19, "lower_mark_eV": -11.8, "upper_mark_eV": -5.0}, "Ge 4p": {"electrons_per_atom": 2.9, "centre_eV": -3.76, "lower_mark_eV": -8.1, "upper_mark_eV": -1.6}, "N 2p": {"electrons_per_atom": 4.1, "centre_eV": -5.72, "lower_mark_eV": -6.9, "upper_mark_eV": -4.7}}, "states_at_the_fermi_level_per_eV_per_atom": 0.45, "mean_states_per_eV_per_atom_in_ranges_from_the_fermi_level": {"−1.5 to 0 eV": 0.38, "−0.3 to 0 eV": 0.41, "0 to 0.3 eV": 0.51, "0 to 1.5 eV": 0.69}, "shares_at_the_fermi_level_percent": {"Ti 3d": 85, "Ge 4p": 5, "Ga 4p": 4, "N 2p": 2, "the rest": 3}, "states_at_the_fermi_level_per_eV_per_atom_of_its_element": {"Ti 3d": 0.76, "Ga 4s": 0.006, "Ga 4p": 0.15, "Ge 4s": 0.01, "Ge 4p": 0.19, "N 2p": 0.044}}, "structure": {"cell": {"a": 3.012, "c": 13.043}, "sites": [["Ti", "2g", 0, 0, 0.3424], ["Ti", "2h", "1/3", "2/3", 0.1655], ["Ga", "1a", 0, 0, 0], ["Ge", "1d", "1/3", "2/3", 0.5], ["N", "2i", "2/3", "1/3", 0.2525]], "relaxed_in": "r²SCAN", "starting_structure": "a calculated one from the Open Quantum Materials Database"}, "ground_state": {"method": "r²SCAN", "program": "our DFT code", "energy_above_hull_meV_per_atom": 28, "magnetic_order": "none"}, "notes_on_the_results": {"notes": ["Within 1.5 eV of the Fermi level the density of states, per eV and atom and averaged over about 0.1 eV, is highest (0.93) at the upper end of that range. Within 1.5 eV of the Fermi level it is lowest (0.30) at −0.95 eV."]}, "run_times": {"this_property": ["Our DFT code, r²SCAN single point with density of states (8 atoms, 588 k-points, 3,125-point k-mesh for the density of states): 45 s on 4 vCPUs (AMD EPYC)."]}}